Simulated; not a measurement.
{"formula": "PdPtCuSb", "space_group": "F-43m", "property": "optical response and colour of a metal", "method": {"name": "r²SCAN", "program": "dft", "known_error": "In our tests on 21 metals, its reflectance near 633 nm missed the measured one by 4 percentage points in the median, but by 19 to 28 in copper, TiN and AuAl₂, and in an earlier test by 38 in VN."}, "notes": ["The spectrum is that of independent particles, without local fields or spin–orbit coupling. The free electrons' damping isn't calculated, but taken as 0.1 eV. The transitions between bands are smeared by 0.1 eV, and their lifetimes, which would smooth peaks and dips, are left out.", "A reflectance is a flat surface's at normal incidence, and the colour is that of its mirror reflection in daylight. They and ε are means over polarisations. The film is free-standing and has that mean ε, and the sunlight is AM1.5G. The sphere is far smaller than the wavelength, and a value for a range is a mean over photon energy. The dip is the lowest clear local minimum from 390 to 750 nm, and its place is only rough.", "r²SCAN puts the filled d bands of Cu too high, so any transitions from them begin too low, in a true metal by some tenths of an eV.", "The lowest plasmon is taken as the first energy at which ε₁ rises through zero with an ε₂ under 2, or under 5 if that zero is sharp. The strongest peak of energy loss can lie far higher. Over 8 eV ε₁ often grazes zero, so the plasmon can be many eV wide, and another zero could have counted. Its energy hasn't been tested against measurement."], "structure": {"cell": {"a": 6.334}, "sites": [["Pd", "4a", 0, 0, 0], ["Pt", "4b", 0.5, 0.5, 0.5], ["Cu", "4c", 0.25, 0.25, 0.25], ["Sb", "4d", 0.75, 0.75, 0.75]], "relaxed_in": "r²SCAN", "starting_structure": "a calculated one from the Alexandria database"}, "values": {"unscreened_plasma_energy_of_free_electrons_eV": 6.35, "lowest_plasmon_eV": 12.41, "interband_onset_eV": null, "reflectance_percent": {"450 nm": 48, "550 nm": 49, "633 nm": 40, "650 nm": 38}, "permittivity_at_633_nm": {"ε1": 3.7, "ε2": 12}, "dip_in_reflectance": {"wavelength_nm": 660, "reflectance_percent": 38}, "interband_ε2": {"0.5 eV": 95, "0.75 eV": 49, "1 eV": 22, "1.25 eV": 8.3, "1.5 eV": 5.3, "2 eV": 13, "3 eV": 11, "5 eV": 6.5}, "colour_CIELAB": {"L*": 75, "a*": -5, "b*": 0, "C*": 5}, "sunlight_absorbed_by_an_opaque_piece_percent": 36, "daylight_through_a_10_nm_film_percent": 29, "absorption_of_a_small_sphere_in_water_um2_per_um3": {"400 to 700 nm": 19, "700 to 1350 nm": 8.0}, "mean_interband_ε2_from_800_to_2500_nm": 31}, "ground_state": {"method": "r²SCAN", "program": "dft", "energy_above_hull_meV_per_atom": 117, "magnetic_order": "none"}, "notes_on_the_results": {"notes": ["The mean ε₁ first rises through zero at 1.82 eV, but with an ε₂ of 8.4 that is too damped to count as a plasmon. The lowest zero that is sharp, or has little loss, is the plasmon at 12.41 eV.", "Up to 8 eV, the mean ε₂ of the transitions between bands has local peaks of 94 at 0.5 eV and 15 at 2.2 eV. It is already over 1 at 0.3 eV, the lowest energy that is looked at, so no onset is given. A clear window, in which it stays under 1 just above the plasmon, is looked for only where the plasmon lies under 5 eV.", "Between 0.5 and 5 eV, a small sphere of it in water absorbs with its most prominent peak at 1.70 eV, where its cross-section for each volume is 26 μm² per μm³ and ε is −3.9 + 7.1i. By 5 eV that cross-section has risen further, to 59. The sphere's plasmon needs ε₁ near −3.5 and a small ε₂."]}, "run_times": {"this_property": ["r²SCAN single point with independent-particle optics (4 atoms, 1,024 k-points, 66 bands, k·p interpolation between the k-points): 29 s on 4 vCPUs (AMD EPYC)."]}}